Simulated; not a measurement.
{"formula": "BiTeI", "space_group": "P3m1", "property": "the optical frequencies, with the atoms that move in each", "method": {"name": "lattice dynamics at Γ, starting from the crystal as relaxed in r²SCAN0", "program": "our DFT code", "run_in": "r²SCAN0", "as_run": ["Our DFT code calculated the vibrations at Γ by perturbation theory in r²SCAN0, for the relaxed crystal."], "in_general": "The harmonic frequencies at the zone centre of the primitive cell are calculated in the ground state's own method and magnetic order, for a metal or an insulator. They leave out the longitudinal shift, anharmonicity and the rest of the zone, so they can't show that a crystal is stable. Against 15 or more crystals' measurements, r²SCAN's and HSE06's highest frequency was typically 2 or 3% off, more if soft. Our DFT code gives the force constants, or VASP the forces on displaced atoms, from which our own scripts take them. The scripts impose the crystal's symmetry and the acoustic sum rule, and find the modes.", "caveats": ["It is sometimes given in P3, a subgroup of this structure's P3m1."]}, "notes": ["Our DFT code calculated the vibrations at Γ by perturbation theory in r²SCAN0, for the relaxed crystal."], "structure": {"cell": {"a": 4.369, "c": 7.237}, "sites": [["Bi", "1a", 0, 0, 0], ["Te", "1b", "1/3", "2/3", 0.2306], ["I", "1c", "2/3", "1/3", 0.712]], "relaxed_in": "r²SCAN0", "starting_structure": "a calculated one from the Materials Project"}, "values": {"lowest_optical_vibration_at_Γ_in_cm⁻¹": 56, "highest_vibration_at_Γ_without_the_longitudinal_shift_in_cm⁻¹": 157}, "notes_on_the_results": {"notes": ["Optical vibrations at Γ in cm⁻¹, each with the element that has the largest share of its kinetic energy: 56 (×2, 64% I), 101 (70% I), 111 (×2, 72% Te), 157 (51% Te). In a polar crystal these are the transverse frequencies.", "Each element's frequency in cm⁻¹, if one of its atoms moved in every primitive cell, all in step, with the other atoms held, as a root mean square over sites and directions: Bi 80, Te 104 and I 68. The root mean square of all the frequencies at Γ, with the three acoustic ones as zero, is 85 cm⁻¹."]}, "run_times": {"this_calculation": ["Our DFT code, r²SCAN0 DFPT Γ-point phonons with their ground state (3 atoms, 144 k-points): 2.5 min on 32 vCPUs (Intel Xeon)."]}}